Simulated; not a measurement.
{"formula": "Co2TiSn", "space_group": "Fm-3m", "property": "relaxed structure and ground state", "method": {"name": "vdW-DF-cx", "program": "VASP 6.6.1", "in_general": "The crystal is relaxed with density functional theory in VASP, a plane-wave PAW code, using vdW-DF-cx, a nonlocal van der Waals functional, with spin. DFT starts from a learned potential's guess (PET-MAD or PET-OMat) where that lies near the starting structure, and from the starting structure too where the guess goes far. A few collinear magnetic orders are tried wherever a moment survives, and the relaxation keeps the starting symmetry unless such an order lowers it. All this is at 0 K, for perfectly ordered crystals, without zero-point energy, spin–orbit coupling or a Hubbard U. VASP gives the energies, forces and stresses, and our own optimiser moves the atoms and the cell, with the stress corrected for the finite cutoff.", "caveats": ["This functional's exchange is a GGA's, which makes a magnetic insulator's gap far too narrow, or closes it. In our test rev-vdW-DF2 gave NiCl₂ 1.0 eV, where HSE06 gave 4.2."]}, "notes": ["This functional's exchange is a GGA's, which makes a magnetic insulator's gap far too narrow, or closes it. In our test rev-vdW-DF2 gave NiCl₂ 1.0 eV, where HSE06 gave 4.2."], "values": {"volume_Å3_per_atom": 13.61, "density_g_per_cm3": 8.68, "formation_energy_eV_per_atom": -0.403, "band_gap_eV": 0.0, "magnetic_order": "ferromagnetic", "net_spin_moment_μB_per_formula_unit": 2.0, "largest_atomic_spin_moment_μB": 1.04}, "structure": {"cell": {"a": 6.016}, "sites": [["Co", "8c", 0.25, 0.25, 0.25], ["Ti", "4a", 0, 0, 0], ["Sn", "4b", 0.5, 0.5, 0.5]], "relaxed_in": "vdW-DF-cx", "starting_structure": "a measured one from the Crystallography Open Database", "before_relaxation": {"space_group": "Fm-3m", "cell": {"a": 6.076}, "sites": [["Co", "8c", 0.25, 0.25, 0.25], ["Ti", "4a", 0, 0, 0], ["Sn", "4b", 0.5, 0.5, 0.5]]}}, "measured": ["Measured at an unlisted temperature: a = 6.076 Å (Journal of Magnetism and Magnetic Materials 30, 374, 1983; COD 1525529). The relaxed volume is 2.9% smaller."], "notes_on_the_results": {"notes": ["Relaxed Co₂TiSn: space group Fm-3m, 4 atoms in the primitive cell, 13.61 Å³ per atom, 8.68 g/cm³", "Neighbours: Co has 4 Sn at 2.61 Å, 4 Ti at 2.61 Å and 6 Co at 3.01 Å. Ti has 8 Co at 2.61 Å and 6 Sn at 3.01 Å. Sn has 8 Co at 2.61 Å and 6 Ti at 3.01 Å.", "Formation energy: −0.403 eV per atom, from ferromagnetic hcp Co (space group P6_3/mmc), ω-Ti (space group P6/mmm; vdW-DF-cx puts this form 14 meV per atom lower than hcp Ti) and white Sn (space group I4_1/amd; vdW-DF-cx puts this form 56 meV per atom lower than grey Sn).", "Magnetism: ferromagnetic, with a net moment of 2.00 μB per formula unit (μ₀M = 0.428 T). The moments within atomic spheres, whose radii are about 0.4 of each atom's shortest bond and so grow with it, are Co 1.04 μB.", "This is the lowest state found from eight collinear starts. On the structure relaxed from parallel spins, rougher runs with fewer k-points give the states these energies in meV per Co, by the share of Co–Co pairs that are opposed: parallel, 0; 1/6 at 3.01 Å, +33; half at 3.01 Å (0.7 μB on Co), +53; 1/3 at 3.01 Å (0.8 μB on Co), +61. With each relaxed and with the full k-points, the best other state of short period lies 46 meV per Co higher. An order that turns over less often, as with two layers up and two down, or unevenly, as with one spin in four, lies closer to parallel spins, at +28 meV per Co with the full k-points, but isn't counted as the best other state. The list leaves out further states, from +71 up.", "Band gap (vdW-DF-cx): none, so it is a metal. Its electrons could fill whole bands, but these overlap the next by at least 0.75 eV. The density of states at the Fermi level, averaged over about 0.1 eV, is 0.28 per eV per atom. Its spin polarisation is 90%, in favour of the majority spin. It is a half-metal: the minority spin has a gap of 0.36 eV, with the Fermi level 0.24 eV above the gap's lower edge. But the average reaches an edge of that gap, so the polarisation isn't a half-metal's 100% in the other spin, and the crystal may only be near one."]}, "run_times": {"this_calculation": ["VASP, vdW-DF-cx single point, 10 runs: from 21 s (4 atoms, 432 k-points, light settings) to 15 min (8 atoms, 392 k-points, spin-polarised) on 16 vCPUs, summing to 25 min.", "VASP, vdW-DF-cx single point, 2 runs (16 atoms, spin-polarised): 4.4 min (128 k-points, light settings) and 8.5 min (200 k-points) on 32 vCPUs (Intel Xeon).", "The learned potential PET-OMat, finite-difference Hessian to precondition DFT's relaxation, 8 runs: from 8 s (4 atoms) to 11 s (8 atoms) on 4 vCPUs (AMD EPYC), summing to 82 s.", "VASP, vdW-DF-cx relaxation, 8 runs: from 91 s (4 atoms, 7×7×7 k-mesh, 3 steps) to 58 min (8 atoms, 245 k-points, spin-polarised, 5 steps) on 16 vCPUs, summing to 2.9 h.", "VASP, vdW-DF-cx relaxation (16 atoms, 100 k-points, spin-polarised, 5 steps): 17 min on 32 vCPUs (Intel Xeon).", "VASP, vdW-DF-cx single point with band energies (4 atoms, 2,000 k-points, bands at 89 k-points, spin-polarised): 81 s on 16 vCPUs (AMD EPYC).", "Together these used 69 vCPU-hours."]}}